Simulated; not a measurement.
{"material": "amorphous B₀.₇Hf₀.₃O₁.₆₅ on 4H-SiC", "family": "amorphous insulators on GaN and silicon carbide", "design": {"channel": "4H-SiC", "host": "B", "guest": "Hf", "share": 0.3, "nitrogen": 0}, "what": "one cell of amorphous B₀.₇Hf₀.₃O₁.₆₅", "formula": "Hf13B30O71", "method": "Quenched from the melt with the learned potential PET-MAD, which also gave the vibrations, and relaxed with its cell in r²SCAN (our DFT code). The gap with vibrations is from one snapshot, so its difference from the gap at rest is noisy. A gap is at Γ. It passes over one filled level for every 20 anions, and up to as many empty ones that are spread over fewer than ten atoms. The optical permittivity is from r²SCAN in VASP.", "check_against_measurements": {"summary": "Barriers for holes were compared with 18 photoemission values from three groups, mostly of simple oxides on GaN. A change of insulator within one group's values was 0.63 eV off, against 1.03 eV for predicting no change, but among the metal oxides alone it was hardly better than predicting no change. Barriers for electrons failed the same check (1.6 eV off, no better than no change), and oxynitrides, the interface's own dipole and the other properties are unchecked.", "properties": {"barrier for holes": {"bar": "missed, with an error in a change of 0.63 eV, where 0.5 was allowed and predicting no change gives 1.03", "least_change_taken_as_resolved": "0.65 eV"}}, "failed": {"barrier for electrons": "an error in a change of 1.63 eV, against a bar of 0.50 and 1.60 for predicting no change"}}, "known_limit": "Against 12 measured cases on GaN and SiC, ten of this method's conduction edges were within about 0.8 eV, as often high as low. MgO's was about 3 eV too low, and that of an oxide of Al and Ti 1.5 eV too high. So a change in the barrier for electrons between insulators was no better than predicting none.", "caveats": ["By our own rule, a cell is partly crystallised if its cations' strongest Bragg peak is over half a perfect crystal's. Glassy ones have 0.15 to 0.4 of it, and some lie between.", "The hybrid's gaps of these glasses can miss those of real films by about 2 eV either way. Silica's is 9.9 eV against a measured 8.9 (Afanas'ev and Stesmans, 2000), and MgO's barriers on GaN are 2.3 eV for holes and 0.1 for electrons, against a measured 1.2 and 2.8 (Supardan and colleagues, 2019)."], "quench_ps": 14.7, "partly_crystallised": false, "density_g_cm3": 4.112, "optical_permittivity_zz": 2.653, "gap_ev": {"r2scan": 5.306, "hse06": 6.499, "dielectric_dependent_pbe0": 8.554, "dielectric_dependent_pbe0_with_vibrations": 8.45}, "cations": {"B": {"anions_around": 3.067, "median_bond_angstrom": 1.373}, "Hf": {"anions_around": 6.0, "median_bond_angstrom": 2.097}}, "largest_force_left_ev_angstrom": 0.042, "structure_from_learned_potential": {"lattice_angstrom": [[11.655, 0.0, 0.0], [0.0, 11.655, 0.0], [0.0, 0.0, 11.655]], "sites_fractional": [["Hf", 0.938, 0.5615, 0.5538], ["B", 0.7083, 0.6033, 0.2363], ["B", 0.5157, 0.7725, 0.6405], ["B", 0.2547, 0.3521, 0.2053], ["B", 0.2735, 0.8108, 0.8579], ["O", 0.4369, 0.1833, 0.6859], ["O", 0.3342, 0.3699, 0.1207], ["O", 0.4362, 0.5931, 0.0503], ["B", 0.883, 0.698, 0.1262], ["O", 0.1916, 0.8118, 0.5083], ["O", 0.963, 0.3334, 0.7817], ["O", 0.2659, 0.2285, 0.4835], ["B", 0.324, 0.206, 0.6904], ["O", 0.614, 0.3251, 0.7706], ["O", 0.2005, 0.3124, 0.9774], ["O", 0.2645, 0.3082, 0.6703], ["O", 0.5442, 0.026, 0.8373], ["O", 0.6629, 0.901, 0.214], ["O", 0.2846, 0.6153, 0.2392], ["B", 0.0722, 0.757, 0.2119], ["O", 0.1566, 0.8084, 0.8648], ["B", 0.8118, 0.2645, 0.246], ["B", 0.7575, 0.7184, 0.4028], ["B", 0.9255, 0.5893, 0.9436], ["O", 0.8366, 0.9785, 0.2725], ["O", 0.9129, 0.4195, 0.4816], ["Hf", 0.9371, 0.4318, 0.1866], ["O", 0.262, 0.1038, 0.7153], ["O", 0.221, 0.0558, 0.2015], ["B", 0.118, 0.3252, 0.0626], ["O", 0.1892, 0.4191, 0.5238], ["Hf", 0.6415, 0.3764, 0.2098], ["B", 0.5058, 0.3585, 0.9823], ["O", 0.179, 0.9616, 0.3767], ["O", 0.1516, 0.3051, 0.1764], ["O", 0.7653, 0.6933, 0.1719], ["O", 0.7138, 0.249, 0.3077], ["Hf", 0.4746, 0.6254, 0.8645], ["O", 0.0286, 0.0284, 0.2559], ["Hf", 0.3001, 0.7076, 0.104], ["O", 0.1129, 0.9763, 0.7608], ["B", 0.6067, 0.428, 0.8155], ["O", 0.3318, 0.8991, 0.8125], ["B", 0.9297, 0.0312, 0.3239], ["B", 0.9665, 0.4504, 0.7856], ["O", 0.2368, 0.6651, 0.6443], ["O", 0.6322, 0.5329, 0.7649], ["O", 0.4456, 0.4073, 0.5504], ["O", 0.5274, 0.9181, 0.0147], ["B", 0.1614, 0.8491, 0.4005], ["B", 0.4357, 0.9379, 0.0906], ["O", 0.6481, 0.4714, 0.5685], ["O", 0.1375, 0.7591, 0.1151], ["O", 0.7044, 0.939, 0.9352], ["O", 0.6024, 0.688, 0.0064], ["O", 0.6683, 0.6436, 0.3514], ["B", 0.0165, 0.2502, 0.7202], ["Hf", 0.4088, 0.2761, 0.3936], ["O", 0.0068, 0.2328, 0.6065], ["O", 0.9757, 0.8918, 0.8883], ["O", 0.4031, 0.0462, 0.1114], ["O", 0.1026, 0.6276, 0.4963], ["O", 0.5988, 0.5651, 0.174], ["O", 0.9108, 0.5894, 0.0641], ["O", 0.0143, 0.369, 0.048], ["Hf", 0.5902, 0.2935, 0.6002], ["O", 0.799, 0.5781, 0.6596], ["O", 0.4897, 0.8851, 0.6145], ["B", 0.5937, 0.9695, 0.9234], ["B", 0.2287, 0.312, 0.5514], ["B", 0.1472, 0.0863, 0.7527], ["O", 0.056, 0.5062, 0.2782], ["O", 0.3529, 0.5775, 0.4644], ["O", 0.8672, 0.7968, 0.0379], ["O", 0.7457, 0.2436, 0.5688], ["O", 0.5562, 0.3191, 0.0763], ["O", 0.3839, 0.5226, 0.7739], ["B", 0.9339, 0.7952, 0.9376], ["Hf", 0.69, 0.8295, 0.0668], ["B", 0.748, 0.9063, 0.2962], ["Hf", 0.1982, 0.5397, 0.3629], ["O", 0.7974, 0.3093, 0.1374], ["O", 0.9137, 0.4927, 0.8845], ["O", 0.9593, 0.7304, 0.2124], ["Hf", 0.4281, 0.9994, 0.721], ["O", 0.39, 0.8434, 0.1409], ["O", 0.9165, 0.2855, 0.2953], ["O", 0.5368, 0.6885, 0.5609], ["O", 0.3292, 0.7232, 0.9173], ["O", 0.9505, 0.6909, 0.8897], ["O", 0.8456, 0.671, 0.4553], ["B", 0.3107, 0.3324, 0.0109], ["B", 0.3331, 0.0898, 0.198], ["B", 0.1769, 0.7037, 0.553], ["Hf", 0.3085, 0.5086, 0.6242], ["O", 0.5233, 0.1958, 0.4789], ["O", 0.2776, 0.3887, 0.3134], ["O", 0.9217, 0.09, 0.4213], ["O", 0.7473, 0.8346, 0.3889], ["O", 0.5287, 0.4098, 0.3396], ["O", 0.3784, 0.1709, 0.2659], ["O", 0.5181, 0.7445, 0.756], ["B", 0.0813, 0.8937, 0.8363], ["B", 0.5467, 0.6147, 0.0818], ["O", 0.7736, 0.4989, 0.2415], ["O", 0.4018, 0.3234, 0.9386], ["B", 0.1418, 0.0187, 0.2796], ["Hf", 0.526, 0.5486, 0.4602], ["B", 0.6975, 0.532, 0.66], ["Hf", 0.8892, 0.2486, 0.484], ["O", 0.0835, 0.176, 0.7844], ["O", 0.1224, 0.7725, 0.3197], ["O", 0.5592, 0.451, 0.923], ["O", 0.0162, 0.5157, 0.7044]]}, "structure_after_r2scan": {"lattice_angstrom": [[11.551, -0.321, -0.082], [-0.321, 11.257, -0.378], [-0.082, -0.378, 11.765]], "sites_fractional": [["Hf", 0.9391, 0.5733, 0.5577], ["B", 0.7133, 0.6094, 0.2424], ["B", 0.5308, 0.7857, 0.6563], ["B", 0.2495, 0.3407, 0.1968], ["B", 0.2861, 0.8134, 0.8746], ["O", 0.437, 0.1937, 0.6842], ["O", 0.3286, 0.3653, 0.1139], ["O", 0.4471, 0.5872, 0.0448], ["B", 0.8847, 0.7047, 0.1331], ["O", 0.1973, 0.8248, 0.5072], ["O", 0.9661, 0.3246, 0.7703], ["O", 0.2557, 0.2188, 0.4775], ["B", 0.3216, 0.2094, 0.6895], ["O", 0.6287, 0.3253, 0.7624], ["O", 0.1962, 0.2892, 0.9674], ["O", 0.2598, 0.3073, 0.6655], ["O", 0.5579, 0.0456, 0.8637], ["O", 0.62, 0.8761, 0.2431], ["O", 0.3127, 0.6105, 0.2415], ["B", 0.085, 0.7294, 0.2124], ["O", 0.1694, 0.8129, 0.8931], ["B", 0.8113, 0.2637, 0.2356], ["B", 0.7618, 0.7307, 0.4184], ["B", 0.9218, 0.5895, 0.9437], ["O", 0.8046, 0.9559, 0.2464], ["O", 0.8973, 0.4318, 0.4713], ["Hf", 0.9373, 0.4337, 0.1716], ["O", 0.2644, 0.1051, 0.7254], ["O", 0.2011, 0.0272, 0.1891], ["B", 0.1138, 0.3061, 0.0521], ["O", 0.1874, 0.4162, 0.5218], ["Hf", 0.6394, 0.376, 0.2107], ["B", 0.5063, 0.3551, 0.9773], ["O", 0.1474, 0.9553, 0.3679], ["O", 0.1463, 0.2835, 0.1632], ["O", 0.7712, 0.7052, 0.1862], ["O", 0.7185, 0.2507, 0.3059], ["Hf", 0.4904, 0.6311, 0.8658], ["O", 0.0052, 0.0096, 0.2359], ["Hf", 0.312, 0.6932, 0.1045], ["O", 0.1231, 0.9623, 0.7725], ["B", 0.6175, 0.4289, 0.8163], ["O", 0.3453, 0.9051, 0.8305], ["B", 0.9053, 0.0183, 0.2976], ["B", 0.9665, 0.4461, 0.7795], ["O", 0.2463, 0.6857, 0.647], ["O", 0.6422, 0.5409, 0.7744], ["O", 0.4401, 0.41, 0.5428], ["O", 0.5362, 0.931, 0.0315], ["B", 0.1616, 0.8436, 0.3982], ["B", 0.4318, 0.9416, 0.0882], ["O", 0.6465, 0.4798, 0.5745], ["O", 0.1421, 0.7132, 0.114], ["O", 0.7175, 0.9663, 0.9684], ["O", 0.6161, 0.6988, 0.0191], ["O", 0.6752, 0.6457, 0.3609], ["B", 0.0081, 0.2428, 0.6936], ["Hf", 0.3968, 0.2732, 0.39], ["O", 0.9947, 0.2392, 0.58], ["O", 0.9918, 0.9018, 0.9154], ["O", 0.3781, 0.045, 0.0897], ["O", 0.1085, 0.6297, 0.5002], ["O", 0.6027, 0.5677, 0.1766], ["O", 0.9028, 0.5898, 0.0626], ["O", 0.0144, 0.3575, 0.0378], ["Hf", 0.5835, 0.2959, 0.5936], ["O", 0.8045, 0.5979, 0.6663], ["O", 0.5011, 0.8999, 0.6362], ["B", 0.6062, 0.9893, 0.948], ["B", 0.2217, 0.3066, 0.5479], ["B", 0.1454, 0.076, 0.7459], ["O", 0.0664, 0.5083, 0.2616], ["O", 0.3569, 0.5869, 0.4678], ["O", 0.8745, 0.8048, 0.0537], ["O", 0.7357, 0.2443, 0.5557], ["O", 0.5523, 0.3185, 0.0718], ["O", 0.3934, 0.5275, 0.7657], ["B", 0.94, 0.8029, 0.9551], ["Hf", 0.6998, 0.8527, 0.0941], ["B", 0.7167, 0.8968, 0.3091], ["Hf", 0.2081, 0.5474, 0.3566], ["O", 0.7887, 0.3019, 0.1295], ["O", 0.9136, 0.4868, 0.8804], ["O", 0.9692, 0.731, 0.2194], ["Hf", 0.4386, 0.0139, 0.7457], ["O", 0.39, 0.8468, 0.1432], ["O", 0.9209, 0.2887, 0.2792], ["O", 0.5497, 0.7001, 0.5717], ["O", 0.3424, 0.7219, 0.9211], ["O", 0.9484, 0.6954, 0.8977], ["O", 0.8535, 0.6928, 0.4692], ["B", 0.3074, 0.3197, 0.0037], ["B", 0.3102, 0.0786, 0.1825], ["B", 0.1851, 0.7164, 0.5559], ["Hf", 0.3064, 0.5193, 0.6212], ["O", 0.5111, 0.1918, 0.4672], ["O", 0.2708, 0.3843, 0.3063], ["O", 0.893, 0.0854, 0.3921], ["O", 0.7444, 0.8496, 0.4082], ["O", 0.5285, 0.4089, 0.3386], ["O", 0.3565, 0.1649, 0.2556], ["O", 0.5375, 0.758, 0.7689], ["B", 0.0948, 0.894, 0.8591], ["B", 0.5572, 0.6175, 0.0844], ["O", 0.7772, 0.5033, 0.2408], ["O", 0.3991, 0.3152, 0.932], ["B", 0.1179, 0.0013, 0.2662], ["Hf", 0.5302, 0.5553, 0.4635], ["B", 0.7018, 0.5444, 0.6675], ["Hf", 0.872, 0.2529, 0.4624], ["O", 0.0655, 0.1541, 0.7421], ["O", 0.1482, 0.7472, 0.3179], ["O", 0.5665, 0.4471, 0.9216], ["O", 0.0142, 0.516, 0.702]]}, "run_times": ["r²SCAN and HSE06 on the channel's crystal in our DFT code (8 atoms): 8 s on 16 vCPUs (Intel Xeon).", "melt, quench and vibrations of the glass with PET-MAD, 6 runs (114 atoms): 2,106 to 2,471 s each on 4 vCPUs (AMD EPYC).", "r²SCAN relaxation of the glass in our DFT code, 6 runs (114 atoms): 298 to 547 s each on 16 vCPUs (AMD EPYC).", "levels of the glass in our DFT code, once with HSE06 and twice with dielectric-dependent PBE0, 6 runs (114 atoms): 301 to 802 s each on 16 vCPUs (AMD EPYC, Intel Xeon).", "melt and quench of the insulator on the channel with PET-MAD, 10 runs (286 atoms): 1,224 to 2,469 s each on 16 vCPUs (AMD EPYC).", "r²SCAN relaxation of the stack in our DFT code, 10 runs (382 atoms): 281 to 512 s each on 16 vCPUs (Intel Xeon)."]}